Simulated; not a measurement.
{"formula": "CrTaO4", "space_group": "Cmmm", "property": "altermagnetism and spin splitting", "method": {"name": "r²SCAN+U (U = 1 eV on Cr)", "program": "dft", "known_error": "Its classing of a given order agreed with a second analysis for all 137 antiferromagnets in our tests, so it is as sure as the calculated order and structure."}, "notes": ["The values leave out spin–orbit coupling.", "The remaining notes are on the crystal's structure and ground state.", "In our tests on oxides, the gap in r²SCAN with a U missed measured ones by 0.5 eV on average, and was about as often too wide as too narrow.", "r²SCAN+U can choose the wrong magnetic order, or give one to a crystal that really has none."], "caution": "The crystal's structure or ground state is in some doubt; see the notes after the results.", "structure": {"cell": {"a": 6.471, "b": 6.583, "c": 3.06}, "sites": [["Cr", "2a", 0, 0, 0], ["Ta", "2c", 0.5, 0, 0.5], ["O", "4h", 0.1968, 0, 0.5], ["O", "4i", 0, 0.3051, 0]], "relaxed_in": "r²SCAN+U (U = 1 eV on Cr)", "starting_structure": "a calculated one from the Alexandria database"}, "values": {"is_altermagnet": false, "largest_spin_moment_within_a_sphere_μB": 2.45}, "ground_state": {"method": "r²SCAN+U", "program": "dft", "energy_above_hull_meV_per_atom": 24, "magnetic_order": "antiferromagnetic"}, "notes_on_the_results": {"notes": ["In the calculated order, spins are parallel out to 3.06 Å, and opposed in half of the Cr–Cr pairs at 4.62 Å and in half at 5.54 Å. The real crystal's pattern can be another.", "It isn't an altermagnet, since a translation takes one spin's atoms to the other's, which makes the two spins' bands the same at every k-point. None of the orders that were searched is one.", "The remaining notes are on the crystal's structure and ground state.", "The crystal lies 24 meV per atom above another structure of this formula, one from the Materials Project in space group I4_1md."]}}